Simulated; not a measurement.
{"material": "amorphous SiO₂/largely crystalline HfO₂ with an oxide layer of 50% Ba and 50% Po", "family": "dipole layers between amorphous silica and largely crystalline hafnia", "design": {"dopant": "Ba", "codopant": "Po", "share": 50}, "added_cations_1e14_per_cm2": {"Ba": 3.63, "Po": 3.63}, "method": "Learned potentials made this structure. NEP89 quenched the two films, and PET-MAD relaxed them, and then, with every mass set to 25 u, melted the middle of the stack at 5000 K, held it at 3200 K for 4.5 ps, cooled it to 1400 K in 9 ps and then to 100 K, and relaxed it. r²SCAN at 500 eV (PAW, Γ point, dipole correction) then relaxed it for up to 12 steps, towards 0.12 eV/Å. Atoms tagged 0 stayed where the potentials put them, and those tagged 2 moved as one body. The undoped stacks' and crystalline oxides' values were calculated beforehand in the DFT code, with the same PAW files. A threshold shift is the vacuum step of a blank, which is the same stack with a layer of HfO₂, less this stack's.", "check_against_measurements": "This method missed its check: for six elements, differences between mean shifts were 0.32 V off, where 0.25 was allowed and predicting no change gives 0.44. That supports a large change's direction, and not its size. The other quantities are unchecked. No measured shift was compared for Ba. No measured shift was compared for Po.", "limits": "There is no silicon channel, gate metal or fixed charge, and the layer was put at the interface by hand. The potentials have no explicit long-range electrostatics. PET-MAD's energies favour large dipoles more than r²SCAN's do, so it probably exaggerates differences between layers. The slab's free faces can set its gap. The melt's height is fixed by an assumed volume for each oxide, which the added thickness mostly repeats.", "note": "This is one small glass. Its step scatters from glass to glass by 0.6 to 1.2 V, depending on the layer, so only the mean of many is a prediction. A state's shares are as the DFT code divides it among the atoms, and another division would give other shares.", "zero_of_the_shifts": "The blank only adds HfO₂ to HfO₂, which should shift nothing, yet its vacuum step lies 0.26 ± 0.05 V from that of the stack with no layer, for an unknown cause. So the zero of these shifts is unsure by about that much, and those from the blank were mostly more negative than the measured ones.", "threshold_shift_of_all_cells_V": {"mean": -1.152, "standard_error": 0.073, "cells": 127, "mean_from_the_stack_with_no_layer": -0.888}, "r2SCAN": {"vacuum_step_hafnia_less_silica_eV": -0.576, "slab_gap_eV": 3.088, "highest_filled_state_shares": {"Si": 0.0, "O": 0.92, "Hf": 0.04, "Po": 0.01, "Ba": 0.02}, "lowest_empty_state_shares": {"Si": 0.02, "O": 0.48, "Hf": 0.02, "Po": 0.46, "Ba": 0.03}, "threshold_shift_V": -1.506, "largest_force_left_eV_per_angstrom": 0.099, "dopants": {"Ba": {"effective_coordination_number": 5.56, "oxygen_bond_angstrom": 2.672, "share_of_its_oxygens_on_Si": 0.43, "share_of_its_oxygens_on_Hf": 0.52}, "Po": {"effective_coordination_number": 3.46, "oxygen_bond_angstrom": 2.054, "share_of_its_oxygens_on_Si": 0.54, "share_of_its_oxygens_on_Hf": 0.08}}, "Si_O_Si_bridges": 41, "oxygens_on_one_Si": 14, "O_O_bonds": 0}, "structure_from_the_learned_potentials": {"cell_angstrom": [10.5, 10.5, 30.0], "elements": "Si Si Si O O Si O Si O O O O O Si O Si O Si O O O Si O O Si O O O O O Si Si Si O Si Si O Si O O O O Si O Si O O O O O Si Si O O O Si Si O O O Si O O Si O O O O O O O O Hf O O O Hf O O O O O O O O O O O Hf Hf O O O O Hf O Hf Hf Hf Hf Hf O O O O Hf O Hf O Hf Hf O O O O Hf O O Hf O Hf Hf Hf O O Hf Hf O Hf Hf O O O O Hf O O O O O O O O O O Po O O O Ba O O O O Ba Ba O O Po Po O Po Ba O", "tags": "10000010011110101010001000001111110011000001101000111111111011110110100012221221221222211111122111212121121212221121112221122111221221211122122111111111111111111111", "positions_angstrom": [[0.118, 5.719, 11.718], [4.351, 6.326, 8.966], [2.448, 8.462, 8.117], [2.838, 4.144, 6.277], [7.627, 9.33, 5.419], [5.653, 1.527, 7.866], [5.163, 0.767, 9.174], [7.677, 0.293, 6.114], [6.146, 0.677, 6.547], [0.97, 4.687, 10.814], [1.602, 2.337, 12.304], [3.983, 6.194, 10.539], [0.838, 6.172, 13.074], [7.079, 5.138, 6.22], [5.268, 0.882, 13.068], [1.261, 4.443, 6.527], [10.466, 7.009, 10.766], [0.442, 7.311, 6.468], [4.536, 9.594, 11.002], [1.574, 8.473, 6.734], [0.241, 3.421, 5.726], [9.214, 2.897, 6.042], [9.209, 4.128, 9.741], [8.537, 1.519, 5.383], [8.112, 7.9, 6.049], [5.745, 7.101, 8.808], [7.882, 7.853, 7.67], [10.353, 6.924, 7.919], [0.777, 2.347, 9.731], [7.589, 9.949, 14.493], [10.459, 7.787, 9.353], [9.449, 10.295, 10.64], [6.25, 9.09, 14.728], [8.066, 6.505, 10.038], [7.291, 6.694, 8.659], [4.309, 4.074, 6.956], [3.812, 2.118, 14.997], [5.133, 1.241, 14.682], [3.362, 9.729, 8.465], [4.557, 2.524, 7.268], [8.149, 4.062, 5.658], [8.451, 0.153, 7.532], [8.473, 1.536, 8.4], [9.486, 9.054, 9.594], [3.918, 10.496, 9.775], [7.405, 5.312, 7.811], [1.46, 8.403, 9.383], [3.285, 7.091, 8.031], [7.002, 2.208, 8.47], [9.685, 7.836, 5.615], [4.665, 9.934, 12.588], [8.204, 4.984, 10.696], [6.713, 4.587, 11.077], [3.354, 4.511, 16.951], [6.234, 2.078, 15.524], [8.866, 9.997, 13.502], [1.413, 1.507, 10.972], [8.876, 1.102, 9.895], [0.444, 0.174, 11.192], [4.376, 4.826, 8.39], [2.86, 6.048, 17.159], [5.18, 10.183, 15.353], [5.47, 2.593, 18.73], [0.333, 3.876, 9.531], [0.984, 4.418, 8.147], [2.826, 0.944, 10.422], [5.658, 8.777, 13.216], [9.368, 2.627, 7.64], [9.407, 1.014, 13.784], [7.318, 6.586, 5.485], [1.026, 5.926, 5.889], [5.529, 4.662, 6.03], [1.388, 9.885, 20.591], [3.892, 6.294, 22.794], [6.379, 1.048, 24.554], [3.892, 9.794, 22.796], [6.487, 2.801, 20.482], [6.422, 6.294, 22.597], [1.174, 6.29, 22.618], [5.314, 6.516, 18.937], [6.378, 4.546, 24.551], [3.58, 1.04, 24.614], [5.23, 1.098, 20.974], [8.819, 8.042, 24.617], [1.134, 4.541, 24.574], [6.379, 8.051, 24.547], [9.148, 2.787, 22.802], [10.415, 2.952, 18.913], [6.877, 9.828, 20.332], [3.924, 8.008, 19.492], [5.269, 9.689, 19.064], [10.433, 4.58, 21.033], [5.251, 7.951, 21.008], [6.421, 9.801, 22.593], [2.431, 6.291, 24.197], [7.847, 6.482, 18.179], [1.391, 6.057, 20.411], [9.143, 7.938, 18.926], [10.266, 1.039, 23.097], [4.752, 3.068, 16.844], [7.672, 9.792, 24.182], [2.478, 7.905, 20.86], [1.176, 9.792, 22.616], [7.798, 7.86, 20.544], [2.36, 4.379, 20.257], [2.43, 2.79, 24.197], [0.292, 3.265, 14.72], [10.263, 4.539, 23.1], [10.458, 8.497, 20.417], [7.672, 6.292, 24.184], [2.431, 9.791, 24.198], [9.148, 9.79, 22.8], [10.168, 8.413, 17.078], [1.636, 8.198, 14.706], [6.423, 2.79, 22.594], [1.095, 2.84, 20.494], [1.513, 6.108, 16.242], [7.665, 1.198, 20.212], [7.671, 2.788, 24.183], [3.579, 8.041, 24.613], [5.01, 4.544, 23.078], [9.244, 4.557, 18.699], [6.562, 6.186, 20.475], [1.176, 2.786, 22.615], [3.894, 2.793, 22.798], [6.076, 6.485, 17.052], [4.091, 0.897, 19.254], [2.562, 6.574, 18.684], [5.009, 8.045, 23.076], [5.011, 1.044, 23.077], [2.488, 1.3, 20.342], [1.135, 8.043, 24.574], [8.818, 4.538, 24.615], [2.733, 9.67, 18.994], [10.264, 8.042, 23.099], [5.38, 4.559, 21.028], [0.092, 0.932, 20.989], [6.553, 7.775, 15.564], [1.135, 1.043, 24.574], [8.821, 1.038, 24.616], [7.711, 4.43, 20.009], [9.149, 6.291, 22.805], [3.578, 4.543, 24.612], [3.189, 9.796, 13.255], [3.546, 6.862, 13.081], [0.868, 1.423, 14.38], [9.107, 5.18, 12.077], [5.175, 4.726, 13.35], [5.997, 4.7, 16.4], [8.976, 1.202, 17.545], [8.509, 9.915, 11.909], [8.673, 3.87, 17.017], [4.052, 7.116, 16.749], [8.065, 9.58, 18.685], [2.728, 9.794, 16.406], [2.647, 4.383, 13.999], [10.409, 6.195, 18.972], [0.561, 0.68, 16.243], [5.425, 6.183, 12.097], [10.426, 7.299, 15.439], [9.834, 8.759, 13.843], [2.012, 8.099, 12.692], [8.065, 3.724, 14.595], [3.612, 1.492, 17.465]]}, "structure_after_r2SCAN": {"cell_angstrom": [10.5, 10.5, 30.0], "elements": "Si Si Si O O Si O Si O O O O O Si O Si O Si O O O Si O O Si O O O O O Si Si Si O Si Si O Si O O O O Si O Si O O O O O Si Si O O O Si Si O O O Si O O Si O O O O O O O O Hf O O O Hf O O O O O O O O O O O Hf Hf O O O O Hf O Hf Hf Hf Hf Hf O O O O Hf O Hf O Hf Hf O O O O Hf O O Hf O Hf Hf Hf O O Hf Hf O Hf Hf O O O O Hf O O O O O O O O O O Po O O O Ba O O O O Ba Ba O O Po Po O Po Ba O", "tags": "10000010011110101010001000001111110011000001101000111111111011110110100012221221221222211111122111212121121212221121112221122111221221211122122111111111111111111111", "positions_angstrom": [[0.115, 5.658, 11.726], [4.351, 6.326, 8.966], [2.448, 8.462, 8.117], [2.838, 4.144, 6.277], [7.627, 9.33, 5.419], [5.653, 1.527, 7.866], [5.174, 0.754, 9.169], [7.677, 0.293, 6.114], [6.146, 0.677, 6.547], [0.974, 4.646, 10.806], [1.618, 2.294, 12.319], [3.982, 6.192, 10.536], [0.85, 6.037, 13.094], [7.079, 5.138, 6.22], [5.326, 0.707, 13.09], [1.261, 4.443, 6.527], [10.504, 6.977, 10.791], [0.442, 7.311, 6.468], [4.549, 9.534, 10.968], [1.574, 8.473, 6.734], [0.241, 3.421, 5.726], [9.214, 2.897, 6.042], [9.224, 4.095, 9.714], [8.537, 1.519, 5.383], [8.112, 7.9, 6.049], [5.745, 7.101, 8.808], [7.882, 7.853, 7.67], [10.353, 6.924, 7.919], [0.802, 2.319, 9.721], [7.679, 9.591, 14.489], [10.477, 7.757, 9.372], [9.468, 10.264, 10.644], [6.283, 8.816, 14.667], [8.1, 6.493, 10.018], [7.291, 6.694, 8.659], [4.309, 4.074, 6.956], [3.856, 1.862, 15.048], [5.179, 1.003, 14.712], [3.362, 9.729, 8.465], [4.557, 2.524, 7.268], [8.149, 4.062, 5.658], [8.451, 0.153, 7.532], [8.473, 1.536, 8.4], [9.506, 9.027, 9.59], [3.937, 10.475, 9.778], [7.405, 5.312, 7.811], [1.476, 8.376, 9.392], [3.285, 7.091, 8.031], [7.002, 2.208, 8.47], [9.685, 7.836, 5.615], [4.693, 9.789, 12.569], [8.209, 4.955, 10.655], [6.71, 4.547, 10.956], [3.413, 4.209, 16.982], [6.285, 1.802, 15.577], [8.961, 9.808, 13.527], [1.437, 1.487, 10.979], [8.866, 1.067, 9.895], [0.46, 0.159, 11.179], [4.376, 4.826, 8.39], [2.929, 5.743, 17.225], [5.246, 9.923, 15.327], [5.578, 2.257, 18.789], [0.346, 3.845, 9.523], [0.984, 4.418, 8.147], [2.852, 0.922, 10.432], [5.689, 8.606, 13.137], [9.368, 2.627, 7.64], [9.407, 0.837, 13.907], [7.318, 6.586, 5.485], [1.026, 5.926, 5.889], [5.529, 4.662, 6.03], [1.498, 9.506, 20.675], [3.997, 5.908, 22.875], [6.484, 0.662, 24.634], [3.997, 9.407, 22.876], [6.59, 2.426, 20.552], [6.526, 5.908, 22.677], [1.279, 5.904, 22.698], [5.484, 6.195, 18.953], [6.483, 4.159, 24.631], [3.685, 0.654, 24.695], [5.331, 0.734, 21.034], [8.924, 7.656, 24.697], [1.239, 4.154, 24.654], [6.484, 7.664, 24.627], [9.253, 2.401, 22.882], [10.501, 2.563, 18.995], [6.979, 9.451, 20.389], [4.025, 7.645, 19.543], [5.382, 9.332, 19.118], [10.52, 4.205, 21.099], [5.35, 7.568, 21.071], [6.526, 9.415, 22.673], [2.536, 5.905, 24.278], [8.055, 6.209, 17.905], [1.476, 5.685, 20.49], [9.24, 7.564, 18.951], [10.371, 0.653, 23.177], [4.828, 2.767, 16.931], [7.777, 9.406, 24.262], [2.593, 7.541, 20.927], [1.28, 9.406, 22.696], [7.902, 7.412, 20.526], [2.45, 4.015, 20.346], [2.535, 2.403, 24.277], [0.355, 3.063, 14.8], [10.368, 4.152, 23.18], [10.571, 8.14, 20.442], [7.777, 5.906, 24.264], [2.536, 9.405, 24.278], [9.253, 9.404, 22.88], [10.388, 8.205, 17.165], [1.782, 7.943, 14.781], [6.528, 2.404, 22.674], [1.19, 2.464, 20.583], [1.563, 5.848, 16.308], [7.765, 0.823, 20.288], [7.776, 2.402, 24.263], [3.684, 7.655, 24.694], [5.115, 4.157, 23.158], [9.349, 4.165, 18.755], [6.598, 5.799, 20.59], [1.281, 2.399, 22.695], [3.999, 2.406, 22.878], [6.179, 6.205, 17.046], [4.198, 0.549, 19.321], [2.654, 6.197, 18.767], [5.114, 7.659, 23.156], [5.116, 0.657, 23.157], [2.591, 0.945, 20.394], [1.24, 7.656, 24.654], [8.923, 4.152, 24.695], [2.854, 9.317, 19.063], [10.369, 7.655, 23.18], [5.462, 4.166, 21.099], [0.205, 0.549, 21.066], [6.496, 7.454, 15.453], [1.24, 0.657, 24.654], [8.926, 0.652, 24.696], [7.768, 4.106, 20.012], [9.254, 5.905, 22.885], [3.683, 4.157, 24.692], [3.22, 9.644, 13.239], [3.577, 6.708, 13.108], [0.902, 1.238, 14.397], [9.092, 5.137, 12.048], [5.112, 4.442, 13.191], [6.058, 4.42, 16.412], [9.119, 0.817, 17.626], [8.583, 9.821, 11.931], [8.732, 3.415, 17.113], [4.102, 6.828, 16.831], [8.169, 9.22, 18.757], [2.825, 9.529, 16.493], [2.676, 4.203, 14.065], [10.493, 5.821, 19.029], [0.715, 0.454, 16.221], [5.398, 5.98, 12.086], [10.567, 7.107, 15.534], [10.037, 8.651, 13.844], [2.046, 7.935, 12.78], [8.139, 3.45, 14.733], [3.701, 1.186, 17.536]]}, "run_times": ["melt and quench of 2 cells with the learned potential PET-MAD, 64 runs (164 atoms): 2,503 to 6,316 s each on 4 vCPUs (AMD EPYC, Intel Xeon).", "r²SCAN relaxation, 127 runs (164 atoms): 469 to 2,619 s each on 16 vCPUs (AMD EPYC, Intel Xeon).", "HSE06 single point, 4 runs (164 atoms): 750 to 1,124 s each on 16 vCPUs (AMD EPYC, Intel Xeon)."]}